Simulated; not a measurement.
{"step": "Si–H + H in a bond of the channel → bare Si + H₂, in a cell of charge +1", "site": "a dangling bond on Si, backed by three Si", "place": "0.8 Å into the Si₀.₇₅Ge₀.₂₅ from interface 2, strained Si₀.₇₅Ge₀.₂₅(001) under SiO₂", "stack": "SiO₂ on strained Si₀.₇₅Ge₀.₂₅(001)", "series": ["H that takes the H off one passivated site (at H110, a dangling bond on Si, backed by three Si) in a stack of SiO₂ on strained Si₀.₇₅Ge₀.₂₅(001), by that H", "the step X–H + H in a bond of the channel → bare X + H₂, in a cell of charge +1 (X is the site's own atom), at the dangling bonds in a stack of SiO₂ on strained Si₀.₇₅Ge₀.₂₅(001)", "X–H + H in a bond of the channel → bare X + H₂, in a cell of charge +1 (X is the site's own atom), at the dangling bond that H110 leaves in a stack of SiO₂ on Si(001) (model 3), and in stacks of the same bonding, by the channel's share of Ge"], "model": "The clean cell has 208 atoms and is 10.9 × 10.9 Å in the plane. It repeats 18 Å of Si₀.₇₅Ge₀.₂₅ and 12 Å of amorphous SiO₂, with no vacuum. In the plane the Si₀.₇₅Ge₀.₂₅ has r²SCAN's lattice constant of Si (a = 5.444 Å). The alloy is ordered, but its atoms that bond to the film's anions are all Si, and so are those that bear H. Its band edges are those of a 16-atom cell of another order, which in r²SCAN lay within 0.06 eV (about 10% of the gap) of the mean of six random 64-atom ones. The film is one small, fully bonded network of about 2.2 g/cm³, which stands in for the glass. The channel's atoms with one, two and three bonds to O number 2, 5 and 2 at interface 1, and 2, 5 and 0 at interface 2. The cell has the bonds of a model of SiO₂ on Si(001). That is one of 48 networks that were annealed by switching bonds under a model of springs, with six H atoms on chosen sorts of site. The learned potential PET-MAD relaxed the lowest, and r²SCAN chose among eight for a low energy, a clean gap, a small field in the channel and a usual density. The cell was aged until 47 anneals and pushes with PET-MAD proposed nothing that r²SCAN put 0.01 eV lower. r²SCAN then relaxed its atoms and its period. A real interface has many local structures, and this is only one. The disorder of so small a cell leaves a built-in field of about 0.5 V/nm in the film, in HSE06, which shifts its levels with depth. The alloy's order has two planes of pure Si and two of half Ge in turn, which a trend with depth will follow. The three planes beside interface 2 have no Ge.", "method": "Plane-wave PAW DFT in our DFT code, with waves that fade out about a cutoff of 510 eV and end at 561, the one k-point (¼, ¼, ¼) and 0.01 eV of Gaussian smearing. A model of springs sketched routes for this step, with its possible partners and the sides from which they meet. A learned potential followed those, and proposed 4 routes. The meta-GGA r²SCAN took a single point at each one's top, and relaxed the ends of the lowest 3, with all atoms free in a fixed lattice. It ran a climbing-image nudged elastic band of five inner images on 3 of them, and the one with about the lowest top is given, with a preference for the named bonds and for low ends. The screened hybrid HSE06 then relaxed that route's ends and band again. The values in the double range-separated hybrid HISS are single points on HSE06's structures. A charge's periodic images are removed by this study's own solution of Komsa and Pasquarello's model for layered dielectrics. A band edge is the bulk's in the same functional, lined up by the potential in its layer. Every functional's start, top and end were solved with a search for lower electronic states. This is one step at one site of one model, and another mechanism can be lower. The energies have no vibrations, tunnelling or temperature.", "known_errors": "Against 10 measured activation energies of H₂'s reaction with dangling bonds and of the H's loss, with zero-point terms, HSE06 was 0.35 eV off on average (16% of their size). That missed our marks, but beat predicting no change between like cases. The others' mean misses were: HISS 0.36 eV (17%), r²SCAN 0.39 eV (18%). At the Si and Ge of a channel, its barriers counted from H₂ in the gas were on average 0.33 eV too low (21%), and its energies to free an H atom 0.48 eV too high (18%). Some of the measured barriers count from H₂ dissolved in the oxide, which could move that first error by 0.1 eV (6%) either way. Those are all in Si, SiGe, SiC or SiO₂, and no other material's, passivant's or step's energy was checked. In 162 cases drawn at random, a wider search from another seed found a top over 0.1 eV lower in r²SCAN for 11, by up to 1.05 eV (65% of its barrier). In 124 cases, VASP's r²SCAN barrier on the same structures differed by 0.01 eV on average (0.9%). A site alone was relaxed once from the clean stack's structure, with no search for lower forms. ", "notes": ["In HSE06 the end's H₂ is stretched, so it is bound to the site and not free.", "In r²SCAN another route's start, with the reactants placed otherwise, lies 0.53 eV under this one's, so the barrier from there is that much higher.", "The two paths differ in whether Si7–H210 changes, so some of the functionals' spread may come from that."], "conventions": "The reaction energy is the end's less the start's. Each is this route's own local minimum, with the reactants or the products side by side, and their lowest form can lie well under it. Atoms keep their numbers in the clean stack, but for added ones and the site's own H, which follow those, and z runs across the layers. Each near atom is given in one periodic image, so a bond may cross the cell's edge. An IAO charge is an atom's charge in our DFT code's intrinsic atomic orbitals. This thin cell's gap is wider than the bulk's, so it can hold a carrier on atoms that it would leave in a thick layer.", "bonds_in_HSE06": {"broken": ["Si7–H209", "Si15–H210"], "formed": ["Si7–Si15", "H209–H210"]}, "barrier_eV": {"HSE06": 0.85, "HISS": 1.0, "r²SCAN": 0.84}, "reverse_barrier_eV": {"HSE06": 0.38, "HISS": 0.44, "r²SCAN": 0.34}, "reaction_energy_eV": {"HSE06": 0.47, "HISS": 0.56, "r²SCAN": 0.5}, "eV over the neutral dangling bond alone, H₂ in the gas and a hole at the valence edge of Si₀.₇₅Ge₀.₂₅": {"start": {"HSE06": -0.12, "HISS": -0.35, "r²SCAN": 0.12}, "top": {"HSE06": 0.73, "HISS": 0.65, "r²SCAN": 0.96}, "end": {"HSE06": 0.35, "HISS": 0.21, "r²SCAN": 0.61}}, "agreement_of_the_functionals": {"spread_of_the_barrier": "0.16 eV, or 19% of HSE06's barrier", "all_give_the_reaction_energy_one_sign": true}, "paths": {"HSE06": {"distance_along_it_angstrom": [0.0, 0.58, 1.13, 1.55, 1.97, 2.39, 2.76], "uncorrected_energy_eV": [0.0, 0.23, 0.84, 0.59, 0.48, 0.45, 0.45], "lengths_angstrom": {"Si4–H210": [2.96, 2.77, 2.98, 3.2, 3.41, 3.65, 3.86], "Si7–Si15": [2.95, 2.65, 2.47, 2.37, 2.35, 2.35, 2.34], "Si7–H209": [1.48, 1.48, 1.58, 1.78, 1.88, 1.9, 1.95], "Si15–H210": [1.63, 1.64, 2.06, 2.48, 2.78, 3.01, 3.22], "H209–H210": [2.19, 1.76, 1.1, 0.82, 0.79, 0.79, 0.78]}}, "r²SCAN": {"distance_along_it_angstrom": [0.0, 0.53, 1.23, 1.8, 2.25, 2.75, 3.12], "uncorrected_energy_eV": [0.0, 0.12, 0.82, 0.57, 0.5, 0.49, 0.49], "lengths_angstrom": {"Si4–H210": [2.97, 2.77, 2.98, 3.27, 3.5, 3.64, 3.59], "Si7–Si15": [3.0, 2.72, 2.46, 2.36, 2.35, 2.34, 2.34], "Si7–H209": [1.48, 1.48, 1.59, 1.84, 1.93, 2.13, 2.28], "Si7–H210": [1.61, 1.65, 1.61, 1.8, 1.89, 2.09, 2.27], "Si15–H210": [1.64, 1.63, 2.09, 2.63, 2.93, 3.18, 3.25], "H209–H210": [2.21, 1.92, 1.09, 0.8, 0.78, 0.77, 0.76]}}}, "hydrogen's_vibrations_in_r²SCAN": {"moving_atoms_with_all_others_held": ["H209", "H210"], "harmonic_modes_per_cm": {"start": [358, 559, 634, 977, 1782, 2227], "top": ["1037i", 451, 582, 819, 1724, 1860], "end": [96, 183, 280, 434, 474, 4152]}, "zero_point_energy_to_add_eV": {"barrier": {"H": -0.068, "D": -0.048}, "reverse_barrier": {"H": -0.011, "D": -0.008}, "reaction_energy": {"H": -0.057, "D": -0.04}}}, "rates": {"about": "Estimates as (kT/h) exp(−barrier/kT), with any zero-point term above, and with no entropy or tunnelling. They are for atoms that already lie as at that end, so the supply of a reactant isn't in them. A barrier under 0.15 eV has none, nor has a path with no top between its ends, or an end that is held or that lies over a dip. The isotope ratio is from the harmonic partition functions of the modes above. An error of 0.1 eV is a factor of 18 at 125 °C, and of 6 at 400 °C.", "forward at 125 °C": {"log10_per_second": {"HSE06": 3.0, "HISS": 1.1, "r²SCAN": 3.1}, "spread_in_decades": 2.0, "rate_over_that_with_D_for_every_moving_H": 2.0}, "forward at 400 °C": {"log10_per_second": {"HSE06": 7.3, "HISS": 6.2, "r²SCAN": 7.4}, "spread_in_decades": 1.2, "rate_over_that_with_D_for_every_moving_H": 1.7}, "reverse at 125 °C": {"log10_per_second": {"HSE06": 8.2, "HISS": 7.5, "r²SCAN": 8.8}, "spread_in_decades": 1.3, "rate_over_that_with_D_for_every_moving_H": 2.2}, "reverse at 400 °C": {"log10_per_second": {"HSE06": 10.4, "HISS": 9.9, "r²SCAN": 10.7}, "spread_in_decades": 0.8, "rate_over_that_with_D_for_every_moving_H": 2.0}}, "electrons_in_HSE06": {"gap of Si₀.₇₅Ge₀.₂₅, eV": 0.91, "start": {"iao_charges": {"H209": -0.04, "H210": -0.08, "Si7": 0.3, "Si4": 1.11, "Si15": 0.11}, "localised orbitals over the valence edge of Si₀.₇₅Ge₀.₂₅": [{"eV": 0.72, "spin": "both", "filling": 0.0, "largest_shares": {"Si7": 0.12, "Si15": 0.11, "H210": 0.06, "Si8": 0.04}}]}, "top": {"iao_charges": {"H209": 0.04, "H210": 0.14, "Si7": 0.15, "Si4": 1.09, "Si15": -0.08}}, "end": {"iao_charges": {"H209": 0.11, "H210": 0.1, "Si7": 0.2, "Si4": 1.1, "Si15": -0.1}, "localised orbitals over the valence edge of Si₀.₇₅Ge₀.₂₅": [{"eV": 0.63, "spin": "both", "filling": 0.0, "largest_shares": {"Si7": 0.2, "Si8": 0.05, "Si24": 0.04, "Si16": 0.04}}]}}, "ends_in_HSE06": {"start": [{"atom": "H209", "bonds_angstrom": {"Si7": 1.477}}, {"atom": "H210", "bonds_angstrom": {"Si7": 1.617, "Si15": 1.63}, "bond_angles_degrees": [130.8]}, {"atom": "Si7", "bonds_angstrom": {"H209": 1.477, "H210": 1.617, "Si16": 2.354, "Si8": 2.395}, "bond_angles_degrees": [89.8, 106.5, 107.0, 115.0, 118.2, 118.3]}, {"atom": "Si4", "bonds_angstrom": {"O161": 1.627, "O205": 1.644, "Si10": 2.348, "Si15": 2.381}, "bond_angles_degrees": [103.6, 106.1, 110.4, 110.6, 112.2, 113.6]}, {"atom": "Si15", "bonds_angstrom": {"H210": 1.63, "Si20": 2.352, "Si23": 2.353, "Si4": 2.381}, "bond_angles_degrees": [93.3, 106.3, 108.1, 110.1, 114.5, 122.1]}], "end": [{"atom": "H209", "bonds_angstrom": {"H210": 0.784}}, {"atom": "H210", "bonds_angstrom": {"H209": 0.784}}, {"atom": "Si7", "bonds_angstrom": {"Si15": 2.341, "Si16": 2.352, "Si8": 2.427}, "bond_angles_degrees": [114.4, 114.5, 114.8]}, {"atom": "Si4", "bonds_angstrom": {"O161": 1.631, "O205": 1.648, "Si10": 2.36, "Si15": 2.382}, "bond_angles_degrees": [106.7, 107.5, 108.5, 109.7, 111.7, 112.5]}, {"atom": "Si15", "bonds_angstrom": {"Si7": 2.341, "Si20": 2.372, "Si23": 2.373, "Si4": 2.382}, "bond_angles_degrees": [86.0, 102.6, 109.8, 117.7, 119.9, 120.7]}]}, "near_atoms_in_HSE06_angstrom": {"start": {"H210": [-0.1, 0.02, 0.72], "H209": [1.21, -0.5, -0.95], "Si7": [1.48, -0.23, 0.47], "Si15": [-0.88, 0.79, 1.92], "O175": [-1.02, -2.32, -0.51], "Si4": [-2.41, 1.85, 0.44], "O161": [-1.66, 2.5, -0.85], "O167": [-1.42, -0.86, -2.67], "Si128": [-0.79, -2.25, -2.13], "O186": [0.79, -2.32, -2.4], "Si8": [2.95, 1.66, 0.56], "O205": [-3.47, 0.68, -0.03], "Si16": [2.09, -2.04, 1.85], "O170": [0.11, 2.48, -2.78], "Si20": [-2.12, -0.8, 3.13], "Si23": [0.65, 2.02, 3.22], "O185": [3.15, 2.08, -1.03], "Si120": [-0.65, 3.43, -1.72], "Si14": [2.03, 3.35, 1.89], "O146": [3.36, -1.66, -2.49], "Si116": [2.17, -2.5, -3.23], "Si3": [-4.62, -0.43, 0.4], "O159": [1.15, 0.68, -4.55], "Si24": [3.47, -0.72, 3.22], "Si11": [4.74, 0.67, 1.79], "Si10": [-3.48, 3.44, 1.8], "Si28": [-3.42, 0.65, 4.49], "Si19": [-4.8, 2.04, 3.17]}, "top, those over 0.1 Å from the start": {"H210": [0.0, 0.0, 0.0], "H209": [0.81, -0.35, -0.66], "Si7": [1.39, -0.14, 0.8], "Si15": [-0.71, 0.69, 1.8]}, "end, those over 0.1 Å from the start": {"H210": [0.84, 0.09, -0.94], "H209": [1.14, -0.63, -0.97], "Si7": [1.29, -0.06, 0.89], "Si15": [-0.73, 0.7, 1.8]}}, "other_routes_in_r²SCAN": ["Its top lies 0.01 eV over the given one's.", "Its top lies 0.17 eV over the given one's."], "run_times": ["r²SCAN relaxation in our DFT code (208 atoms): 37 s on 16 vCPUs (AMD EPYC).", "r²SCAN single point with a search for lower states in our DFT code, 5 runs (207 to 209 atoms): 79 to 156 s each on 16 vCPUs (AMD EPYC, Intel Xeon).", "sketches of the reaction's routes from a model of springs: 5 s on 2 vCPUs (AMD EPYC).", "searches for saddles and their ends with a learned potential, and not DFT (209 atoms): 50 s on one shared H100.", "r²SCAN single point in our DFT code, 4 runs (209 atoms): 24 to 39 s each on 16 vCPUs (AMD EPYC, Intel Xeon).", "r²SCAN relaxation of a reaction's end in our DFT code, 7 runs (207 to 209 atoms): 81 to 214 s each on 16 vCPUs (AMD EPYC, Intel Xeon).", "r²SCAN elastic band in our DFT code, 3 runs (209 atoms): 460 to 988 s each on 16 vCPUs (AMD EPYC, Intel Xeon).", "HSE06 relaxation in our DFT code (208 atoms): 221 s on 16 vCPUs (AMD EPYC).", "HSE06 single point with a search for lower states in our DFT code (208 atoms): 34 s on one H100.", "HSE06 relaxation of a reaction's end in our DFT code, 3 runs (207 to 209 atoms): 14 to 22 s each on one H200.", "HSE06 elastic band in our DFT code (209 atoms): 59 s on one H200.", "HSE06 single point with a search for lower states in our DFT code, 4 runs (207 to 209 atoms): 26 to 34 s each on one H200.", "HISS single point with a search for lower states in our DFT code, 5 runs (207 to 209 atoms): 41 to 58 s each on one H200.", "r²SCAN displacements of hydrogen in our DFT code, 3 runs (209 atoms): 189 to 296 s each on 16 vCPUs (AMD EPYC, Intel Xeon)."]}